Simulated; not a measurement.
{"formula": "SnO", "space_group": "P4/nmm", "property": "electron–phonon coupling and superconductivity", "method": {"name": "An attempt at harmonic phonons and their coupling to the electrons by linear response in r²SCAN, without spin–orbit coupling", "program": "dft", "known_error": "In our tests on 39 superconductors it gave 0.3 to 5.5 times the measured transition temperature, and typically 1.3 times, on 20 its λ was typically 1.5 times the value inferred from experiment, and a few metals that hardly superconduct, or don't, got transitions of up to 12 K."}, "notes": ["The run wasn't on the structure given, but on the one to which it relaxes again in r²SCAN without dispersion forces."], "caution": "The crystal's structure or ground state is in some doubt; see the notes after the results.", "structure": {"origin_choice": 2, "cell": {"a": 3.794, "c": 4.768}, "sites": [["Sn", "2c", 0.25, 0.25, 0.2403], ["O", "2a", 0.75, 0.25, 0]], "relaxed_in": "r²SCAN+rVV10", "starting_structure": "a measured one from the Crystallography Open Database"}, "values": {"electron_phonon_coupling_lambda": null, "superconducting_temperature_K": null}, "ground_state": {"method": "r²SCAN+rVV10", "program": "dft", "energy_above_hull_meV_per_atom": 39, "magnetic_order": "none"}, "notes_on_the_results": {"notes": ["No value is given. On its mesh of k-points, and without spin–orbit coupling, r²SCAN gives it a gap of about 0.5 eV, so the linear response wasn't started. The crystal may be a semiconductor, or a semimetal whose small pockets that mesh misses.", "The remaining notes are on the crystal's structure and ground state.", "Only estimates put some other structures of this formula higher, so one may still be lower. They rest partly on a stored DFT result in the DFT code's r²SCAN+rVV10, and partly on structures that a learned potential relaxed, and DFT didn't.", "The ground state's bands, in r²SCAN+rVV10, touch or overlap only slightly, and that functional can close a real gap."]}, "run_times": {"this_property": ["r²SCAN single point (4 atoms, 150 k-points): 2 s on 4 vCPUs (AMD EPYC).", "r²SCAN relaxation, 2 runs (4 atoms): 5 s (490 k-points, 2 steps) and 10 s (256 k-points, 7 steps) on 4 vCPUs (AMD EPYC).", "Together these used 68 vCPU-seconds."]}}